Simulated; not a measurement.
{"formula": "Y2Cu2Sn", "space_group": "Immm", "property": "relaxed structure and formation energy", "method": {"name": "r²SCAN", "program": "dft", "known_error": "On alloys and other crystals with few anions or none in our tests, it missed measured formation enthalpies by 0.05 eV per atom and volumes by 1.5% on average. Its competing phases and elements may have used any of our builds. Put on one zero, their energies agreed within 0.13 meV per atom in nine of ten, but about one magnetic run in fifty ended in another state."}, "notes": ["A learned potential took the relaxation's first steps, and DFT finished it. No distortion of lower symmetry was looked for, except any that an order of spins or orbitals brings, so the crystal may be unstable against one.", "The values with spin–orbit coupling rest on a further run, with no atom moved and the spins started along c. All the others leave it out.", "The hull is built from a list of measured and predicted phases of these elements, in the same method. Most of those were relaxed by a learned potential and then loosely by DFT, which in a few left the potential's cell as it was.", "In our tests the cohesive energies of 22 transition metals missed by 0.4 eV per atom on average, and a compound carries its elements' errors in proportion.", "The states at the Fermi level are averaged over about 0.1 eV.", "The formation energy is relative to hcp Y (ferromagnetic in r²SCAN, unlike the real metal; the moments lower that metal by about 40 meV per Y atom), fcc Cu and grey Sn.", "r²SCAN puts grey tin, the reference for Sn, about 0.1 eV per atom too far below white tin, the metal (against the real difference in Mehl et al., arXiv:2010.07168). So a metal's formation energy can be about 0.1 eV too high for each Sn atom, as our fit to measured intermetallics also finds, with a wide scatter. That changes its energy above the hull only where elemental Sn is a competing phase."], "caution": "Some of these results are doubtful; see the notes after them.", "values": {"formation_energy_eV_per_atom": -0.469, "energy_above_hull_meV_per_atom": 78, "cohesive_energy_eV_per_atom": 4.33, "band_gap_eV": 0.0, "states_at_fermi_level_per_eV_per_atom": 0.67, "unenhanced_sommerfeld_coefficient_mJ_per_K2_per_mol_of_atoms": 1.57, "density_g_per_cm3": 6.68, "volume_Å3_per_atom": 21.07, "magnetic_order": "ferromagnetic", "kind_of_order_is_decided_in_this_method": false, "net_moment_μB_per_formula_unit": 0.82, "formation_energy_with_spin_orbit_eV_per_atom": -0.47, "band_gap_with_spin_orbit_eV": 0.0, "states_at_fermi_level_with_spin_orbit_per_eV_per_atom": 0.65, "dimensions_of_bonding": 3, "is_polar": false, "nearest_neighbours_Å": {"Cu–Cu": 2.41, "Cu–Sn": 2.69, "Y–Cu": 3.0}, "neighbours": {"Y": "6 Cu (4 at 3.00 and 2 at 3.07 Å), 4 Sn (2 at 3.33 and 2 at 3.38 Å) and 5 Y (1 at 3.53 and 4 at 3.66 Å)", "Cu": "1 Cu at 2.41 Å, 2 Sn at 2.69 Å and 6 Y (4 at 3.00 and 2 at 3.07 Å)", "Sn": "4 Cu at 2.69 Å and 8 Y (4 at 3.33 and 4 at 3.38 Å)"}, "lowest_mixture_of_other_formulas": [{"formula": "Y5Sn3", "space_group": "P6_3/mcm", "share_of_atoms": 0.492, "formation_energy_eV_per_atom": -0.866, "structure_is_from": "the Materials Project"}, {"formula": "YCu5", "space_group": "P6/mmm", "share_of_atoms": 0.462, "formation_energy_eV_per_atom": -0.194, "structure_is_from": "the Materials Project"}, {"formula": "YCuSn", "space_group": "F-43m", "share_of_atoms": 0.046, "formation_energy_eV_per_atom": -0.681, "structure_is_from": "our own calculations"}], "energy_above_that_mixture_meV_per_atom": 78}, "structure": {"cell": {"a": 4.219, "b": 5.757, "c": 8.674}, "sites": [["Y", "4i", 0, 0, 0.2964], ["Cu", "4g", 0, 0.2907, 0], ["Sn", "2b", 0, 0.5, 0.5]], "relaxed_in": "r²SCAN", "before_relaxation": {"source": "a calculated one from the Alexandria database", "space_group": "Immm", "cell": {"a": 4.201, "b": 5.917, "c": 8.627}, "sites": [["Y", "4i", 0, 0, 0.2984], ["Cu", "4g", 0, 0.2916, 0], ["Sn", "2b", 0, 0.5, 0.5]]}}, "notes_on_the_results": {"notes": ["Another structure of this formula, one from Alexandria in space group Cmmm, lies 36 meV per atom below the crystal. That structure has a formation energy of −0.505 eV per atom and 21.2 Å³ per atom, and is listed with 5 atoms in its primitive cell. On its own mesh of k-points, that structure's gap is zero in r²SCAN.", "The magnetic order is undecided, since the lowest states are too close to rank with confidence. DFT often gives a metal weak moments that the real one lacks, so this one's may not be real."]}, "run_times": {"relaxation_and_ground_state": ["The learned potential PET-MAD, first guess at the structure, which DFT may not use (5 atoms): 12 s on 4 vCPUs (Intel Xeon).", "r²SCAN single point, 10 runs: from 9 s (5 atoms, 288 k-points, light settings) to 87 s (10 atoms, 144 k-points, spin-polarised, light settings) on 4 vCPUs (Intel Xeon), summing to 4.0 min.", "r²SCAN single point, 2 runs (10 atoms, 144 k-points, spin-polarised, light settings): 16 to 36 s each on 16 vCPUs (Intel Xeon).", "r²SCAN relaxation (5 atoms, 432 k-points, spin-polarised, 6 steps): 17 s on 16 vCPUs (Intel Xeon).", "r²SCAN relaxation (5 atoms, 432 k-points, 5 steps): 13 s on 4 vCPUs (Intel Xeon).", "r²SCAN single point with band energies (5 atoms, 864 k-points, bands at 322 k-points, spin-polarised): 15 s on 16 vCPUs (Intel Xeon).", "r²SCAN single point with density of states (5 atoms, 256 k-points, 2,048-point k-mesh for the density of states, spin-polarised): 13 s on 16 vCPUs (Intel Xeon).", "r²SCAN+SOC single point with density of states (5 atoms, 256 k-points, 2,048-point k-mesh for the density of states): 27 s on 16 vCPUs (Intel Xeon).", "Together these used 51 vCPU-minutes."]}}